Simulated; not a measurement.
{"formula": "Pd2HfIn", "space_group": "Fm-3m", "property": "relaxed structure and ground state", "method": {"name": "BEEF-vdW", "program": "VASP 6.6.1", "in_general": "The crystal is relaxed with density functional theory in VASP, a plane-wave PAW code, using BEEF-vdW, a nonlocal van der Waals functional that was trained on molecules, solids and surfaces, with spin. DFT starts from a learned potential's guess (PET-MAD or PET-OMat) where that lies near the starting structure, and from the starting structure too where the guess goes far. A few collinear magnetic orders are tried wherever a moment survives, and the relaxation keeps the starting symmetry unless such an order lowers it. All this is at 0 K, for perfectly ordered crystals, without zero-point energy, spin–orbit coupling or a Hubbard U. VASP gives the energies, forces and stresses, and our own optimiser moves the atoms and the cell, with the stress corrected for the finite cutoff."}, "values": {"volume_Å3_per_atom": 18.2, "density_g_per_cm3": 11.54, "formation_energy_eV_per_atom": -0.641, "band_gap_eV": 0.0, "magnetic_order": "none"}, "structure": {"cell": {"a": 6.629}, "sites": [["Pd", "8c", 0.25, 0.25, 0.25], ["Hf", "4a", 0, 0, 0], ["In", "4b", 0.5, 0.5, 0.5]], "relaxed_in": "BEEF-vdW", "starting_structure": "a calculated one from the Materials Cloud three-dimensional crystals database, as copied in the data set Massive Atomic Diversity", "before_relaxation": {"space_group": "Fm-3m", "cell": {"a": 6.502}, "sites": [["Pd", "8c", 0.25, 0.25, 0.25], ["Hf", "4a", 0, 0, 0], ["In", "4b", 0.5, 0.5, 0.5]]}}, "notes_on_the_results": {"notes": ["Relaxed Pd₂HfIn: space group Fm-3m, 4 atoms in the primitive cell, 18.20 Å³ per atom, 11.54 g/cm³", "Neighbours: Pd has 4 In at 2.87 Å, 4 Hf at 2.87 Å and 6 Pd at 3.31 Å. Hf has 8 Pd at 2.87 Å and 6 In at 3.31 Å. In has 8 Pd at 2.87 Å and 6 Hf at 3.31 Å.", "Formation energy: −0.641 eV per atom, from fcc Pd (space group Fm-3m, ferromagnetic in BEEF-vdW, unlike the real metal), hcp Hf (space group P6_3/mmc) and tetragonal In (space group I4/mmm).", "Magnetism: no moments. No lower state came from starting with parallel spins.", "Band gap (BEEF-vdW): none, so it is a metal. The density of states at the Fermi level, averaged over about 0.1 eV, is 0.61 per eV per atom."]}, "run_times": {"this_calculation": ["VASP, BEEF-vdW single point, 3 runs (4 atoms, light settings): from 16 s (7×7×7 k-mesh) to 37 s (7×7×7 k-mesh, spin-polarised) on 16 vCPUs, summing to 76 s.", "The learned potential PET-OMat, finite-difference Hessian to precondition DFT's relaxation, 2 runs (4 atoms): 8 to 9 s each on 4 vCPUs (AMD EPYC).", "VASP, BEEF-vdW relaxation, 2 runs (4 atoms, 3 steps): 55 s (7×7×7 k-mesh) and 98 s (12×12×12 k-mesh) on 16 vCPUs.", "VASP, BEEF-vdW single point with band energies (4 atoms, 9×9×9 k-mesh, bands at 68 k-points): 56 s on 16 vCPUs (Intel Xeon).", "Together these used 77 vCPU-minutes."]}}